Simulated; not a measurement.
{"formula": "La4CN", "space_group": "P2/m", "property": "Bader charges", "method": {"name": "r²SCAN+rVV10, with Bader's analysis of the density", "program": "our DFT code", "known_error": "In our tests on over 100 crystals, our DFT code's and VASP's mean charges of an element differed by 0.01 e in the median, and by about 0.3 e at most, in perchlorates, where our DFT code's match a calculation with all the electrons."}, "notes": ["Sites are numbered by element in the order of the structure's list, and are given only where an element's atoms differ by 0.05 e or more.", "A Bader charge is not an oxidation state: in a salt it's usually smaller, and in an alloy it also counts how the atoms share the space.", "Our own script averages the atoms' charges, and gives any maximum of the density on a bond between two like atoms of a non-metal or metalloid to those atoms.", "Electrons between the atoms, as in an electride, count as an atom's unless the density has a maximum there.", "The remaining notes are on the crystal's structure and ground state.", "r²SCAN+rVV10 can give a metal moments that are too large, or that the real one lacks, and can choose the wrong order."], "caution": "The crystal's structure or ground state is in some doubt; see the notes after the results.", "structure": {"cell": {"a": 6.402, "b": 3.704, "c": 7.396, "beta": 115.07}, "sites": [["La", "2m", 0.2347, 0, 0.7875], ["La", "2n", 0.2746, 0.5, 0.2145], ["C", "1a", 0, 0, 0], ["N", "1e", 0.5, 0.5, 0]], "relaxed_in": "r²SCAN+rVV10", "starting_structure": "a calculated one from the Alexandria database"}, "values": {"mean_charges_e": {"La": 0.94, "C": -1.97, "N": -1.81}, "charges_of_unlike_sites_e": {"La1": 0.9, "La2": 0.99}, "mean_basin_volumes_Å3": {"La": 31.6, "C": 17.7, "N": 14.9}}, "ground_state": {"method": "r²SCAN+rVV10", "program": "our DFT code", "energy_above_hull_meV_per_atom": 3, "magnetic_order": "ferromagnetic", "kind_of_order_is_decided_in_this_method": false}, "notes_on_the_results": {"notes": ["The remaining notes are on the crystal's structure and ground state.", "The crystal's strongest bonds, judged by their lengths, formed layers before its relaxation, and now form a three-dimensional network."]}, "run_times": {"this_property": ["Our DFT code, r²SCAN+rVV10 single point with Bader charges (6 atoms, 616 k-points, spin-polarised): 66 s on 16 vCPUs (AMD EPYC)."]}}